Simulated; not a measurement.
{"formula": "Li2RuBr6", "space_group": "P-31m", "property": "magnetic ordering temperature, exchange couplings and magnons", "method": {"name": "r²SCAN+rVV10 fit to collinear orders' energies, with a classical Monte Carlo", "program": "The DFT code and UppASD 6.0.2", "known_error": "On insulators in our tests, it came within a quarter of the measured ordering temperature for 8 of 17, and was mostly too high."}, "notes": ["These values belong to the calculated collinear order, which may well not be the real one, and another order would have others.", "The couplings are from the energies of collinear orders, with the relaxed crystal held. 14 runs were made, in cells of up to 36 atoms. The k-meshes have 24 to 48 points. The order's distortion, which is averaged out of the structure, is left out of these runs too. It lowers the calculated order, so the model can understate that order's stability and its ordering temperature.", "The Curie–Weiss temperature is much rougher than an ordering temperature, and can have the wrong sign where couplings compete.", "With the same couplings, quantum spins S would have mean-field and Curie–Weiss temperatures (S + 1)/S times as large as these classical ones.", "The remaining notes are on the crystal's structure and ground state.", "Without a U, the gap in r²SCAN+rVV10 of a compound with moments on an open d shell can be several times too narrow.", "r²SCAN+rVV10 can choose the wrong magnetic order, or give one to a crystal that really has none."], "caution": "Some of these results are doubtful; see the notes after them.", "structure": {"cell": {"a": 6.502, "c": 6.132}, "sites": [["Li", "2c", "1/3", "2/3", 0], ["Ru", "1a", 0, 0, 0], ["Br", "6k", 0.3124, 0, 0.237]], "relaxed_in": "r²SCAN+rVV10", "starting_structure": "a calculated one, made by putting other elements into a structure from the Materials Project or the Crystallography Open Database and relaxing it with the learned potential PET-OMat"}, "values": {"neel_temperature_K": null}, "ground_state": {"method": "r²SCAN+rVV10", "program": "dft", "energy_above_hull_meV_per_atom": 0, "magnetic_order": "antiferromagnetic"}, "notes_on_the_results": {"notes": ["Those differ slightly, which adds to the error of any difference between the runs, and can by itself fail a check.", "The fit is too poor for any of the figures below to be given as a value. Such a misfit comes from couplings of more than two spins, from orbitals that are filled differently in different orders, or from longer couplings than could be fitted.", "They are fitted to E = −Σ J e·e over pairs of unit vectors, so a positive J favours parallel spins. There are 4 couplings, out to 8.9 Å, which take in those of longer bonds. Of the couplings, 3 are too small to tell from none, and taken as none. The fit misses the energies by 4.4 meV per spin, where those energies span 13 meV per spin. The spins are Ru 2.0 μB, by the orders' net moments.", "The chief couplings in meV, each with the first atom's number of such neighbours and how their spins lie: Ru–Ru −1.35 (6 at 6.50 Å, 67% opposed).", "All of one atom's couplings add up to: Ru +2.70 meV. In such a sum each counts as positive where it favours this order. In the model, parallel spins lie 5.4 meV per spin above this order, with the structure held.", "Cooled in UppASD, the model ends in a spiral or canted state, 0.68 meV per spin below this order. That gain is 33.3% of the cooled state's energy. In that state the Ru–Ru pairs at 6.50 Å that are parallel in this order have a mean cosine of −0.50, and the Ru–Ru pairs at 6.50 Å that are opposed in this order have a mean cosine of −0.50. The gain is under twice what the fit misses its own energies by, so it doesn't show which state is really lower.", "In a classical Monte Carlo (UppASD) the cooled state orders at 4.8 K, against 16 K in mean field. That state isn't the collinear order that was calculated. In one direction its order has next to no stiffness, since its layers or chains are hardly coupled or since couplings cancel, and a lone layer or chain of such spins never quite orders. So the Monte Carlo's figure is only an estimate: the temperature at which the order spreads across the finite sample that was simulated, or across one of its layers. Whether and where the real crystal orders would depend on its anisotropy and on quantum fluctuations, which are left out. The Curie–Weiss temperature is −31 K for these classical spins.", "The remaining notes are on the crystal's structure and ground state.", "In its magnetic order, a distortion strains the crystal by up to 0.5% and shifts atoms by up to 0.01 Å, which is averaged out in the structure that is given.", "The ground state leaves out spin–orbit coupling, which is strong on Ru, and can change or remove the moments, and with them the order and any gap."]}, "run_times": {"this_property": ["r²SCAN+rVV10 single point, 13 runs (spin-polarised): from 8 s (18 atoms, 48 k-points) to 47 s (36 atoms, 30 k-points) on 16 vCPUs (Intel Xeon), summing to 5.2 min.", "r²SCAN+rVV10 single point (18 atoms, 48 k-points, spin-polarised): 10 s on 16 vCPUs (AMD EPYC).", "UppASD, classical Heisenberg Monte Carlo temperature scan with the model's ground state (2 spins and 6 couplings per cell, supercells of some thousands of spins): 59 s on 16 vCPUs (AMD EPYC).", "Together these used 1.7 vCPU-hours."]}}